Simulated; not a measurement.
{"formula": "AgAlTeSe", "space_group": "I2_12_12_1", "property": "Pockels effect", "method": {"name": "r²SCAN perturbation theory for χ⁽²⁾, the Raman tensors and the Born charges, and r²SCAN+rVV10 finite displacements for the vibrations at Γ, in a clamped cell at 0 K and at low optical frequency", "program": "The DFT code, with our own scripts for combining those by Veithen, Gonze and Ghosez's formula", "known_error": "In our tests on ten bulk crystals with gaps over 1.5 eV in r²SCAN, a main entry was typically 16% from the measured one and 0.6 to 1.3 times it, but three or four times off against films of AlN and GaN, and other entries were rougher."}, "notes": ["r is in Voigt's notation, with x, y and z along a, b and c. Symmetry gives the entries that aren't listed, and all change sign in the inverted crystal.", "Each largest value is over all polarisations of the light and directions of the field. The field's sense, which isn't given, is the one that makes r positive, and its parts' signs follow that.", "A field E changes the refractive index n by −n³rE/2.", "The values leave out spin–orbit coupling.", "The remaining notes are on the crystal's structure and ground state.", "r²SCAN+rVV10 puts Cu's and Ag's filled d levels too high, so such a compound's gap is typically 0.6 to 1.1 eV too narrow, and can close.", "With spin–orbit coupling a gap in r²SCAN+rVV10 is usually too narrow, so it needn't be nearer the real one than the gap without."], "structure": {"cell": {"a": 6.078, "b": 6.281, "c": 11.382}, "sites": [["Ag", "4c", 0, 0.25, 0.1107], ["Al", "4c", 0, 0.25, 0.6164], ["Te", "4a", 0.7328, 0, 0.25], ["Se", "4b", 0.25, 0.9593, 0]], "relaxed_in": "r²SCAN+rVV10", "starting_structure": "a calculated one, made by putting other elements into a structure from the Materials Project or the Crystallography Open Database and relaxing it with the learned potential PET-OMat"}, "values": {"largest_r_pm_per_V": 3.0, "largest_n3r_pm_per_V": 54.2, "largest_n3r_over_the_permittivity_along_the_field_pm_per_V": 5.96, "of_the_largest_r": {"light_polarised": "at θ = 51° from z and φ = 53° from x", "field": "at θ = 63° from z and φ = 32° from x", "electrons_part_pm_per_V": 2.04, "ions_part_pm_per_V": 0.96, "clamped_permittivity_along_the_field": 9.11, "vibrations_that_give_most": [{"frequency_cm-1": 88, "part_pm_per_V": 0.18, "kinetic_energy": "45% on Se, 40% on Ag and 16% on Al"}, {"frequency_cm-1": 145, "part_pm_per_V": 0.15, "kinetic_energy": "62% on Se and 32% on Ag"}, {"frequency_cm-1": 127, "part_pm_per_V": 0.15, "kinetic_energy": "34% on Ag, 33% on Te and 24% on Se"}]}, "r_pm_per_V": {"r41": -2.89, "r52": -2.44, "r63": -2.35}, "electrons_parts_pm_per_V": {"r41": -1.8, "r52": -1.84, "r63": -1.76}, "ions_parts_pm_per_V": {"r41": -1.08, "r52": -0.6, "r63": -0.59}, "refractive_indices_for_light_polarised": {"along a": 2.628, "along b": 2.652, "along c": 2.593}}, "ground_state": {"method": "r²SCAN+rVV10", "program": "dft", "energy_above_hull_meV_per_atom": 27, "magnetic_order": "none"}, "notes_on_the_results": {"notes": ["The electrons' response keeps r²SCAN's own gap, which is about 1.6 eV on its k-mesh, though a mesh can miss the band edges. The cell is clamped, as above its acoustic resonances, so the part that a piezoelectric strain adds is left out.", "The product n³r is largest for about the same light and field as r.", "The ratio of n³r to the clamped permittivity along the field is largest for about the same light and field as r."]}, "run_times": {"this_property": ["r²SCAN DFPT Raman tensors and χ⁽²⁾ with their ground state (8 atoms, 4×4×4 k-mesh, 7×7×7 k-mesh for the density and further k-points of its own for the field's response): 5.7 min on 16 vCPUs (AMD EPYC).", "r²SCAN+rVV10 finite-difference Γ-point phonons with their ground state (8 atoms, 72 k-points): 41 s on 16 vCPUs (AMD EPYC).", "r²SCAN DFPT permittivity and Born charges with their ground state (8 atoms, 72 k-points, further k-points of its own for the field's response): 24 s on 16 vCPUs (AMD EPYC).", "Together these used 1.8 vCPU-hours."]}}